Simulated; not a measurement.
{"title": "H* + H* → H₂(g), with both atoms from the first of two neighbouring top atoms that aren't dimerised (SiH–H and SiH–H) on H-covered Si(001)-2×1, strained by −3.0% in its plane", "sort": "recombinative desorption", "process": "epitaxy on Si from the vapour, or its doping, pretreatment or contamination", "equation": "H* + H* → H₂(g)", "surface": "H-covered Si(001)-2×1, strained by −3.0% in its plane: rows of dimers, of which one in eight is opened into two units like those of the dihydride. Each dangling bond bears H. The site is two neighbouring top atoms that aren't dimerised (Si and Si), which each bear H. Each also has an outer H. In this step both atoms leave the first. A later move of H from the second, which would give a monohydride dimer, wasn't sought. In the equation, * marks a group on the surface.", "series": [{"series": "recombinative desorption, as the site changes (reaction: H* + H* → H₂(g); crystal: Si; face: (001)-2×1; cover of the other sites: H; strain: strained by −3.0% in its plane)", "what_changes": "the site", "here": "with both atoms from the first of two neighbouring top atoms that aren't dimerised (SiH–H and SiH–H)"}, {"series": "recombinative desorption, as the strain changes (reaction: H* + H* → H₂(g); crystal: Si; face: (001)-2×1; cover of the other sites: H; with both atoms from the first of two neighbouring top atoms that aren't dimerised (SiH–H and SiH–H))", "what_changes": "the strain", "here": "strained by −3.0% in its plane"}, {"series": "recombinative desorption, as the reaction changes (crystal: Si; face: (001)-2×1; cover of the other sites: H; site: two neighbouring top atoms that aren't dimerised, of which only the first reacts; strain: strained by −3.0% in its plane)", "what_changes": "the reaction", "here": "H* + H* → H₂(g), with both atoms from the first of two neighbouring top atoms that aren't dimerised (SiH–H and SiH–H)"}, {"series": "recombinative desorption, as the crystal changes (reaction: H* + H* → H₂(g); face: (001)-2×1; cover of the other sites: H; site: two neighbouring top atoms that aren't dimerised, of which only the first reacts; strain: strained by −3.0% in its plane)", "what_changes": "the crystal", "here": "Si, with both atoms from the first of two neighbouring top atoms that aren't dimerised (SiH–H and SiH–H)"}], "method": {"slab": "The slab has 7 atomic layers, and was built, before its strain, at the bulk's r²SCAN+rVV10 lattice constants. Its lowest two layers are held, as is the underside's ending of H. The top's reconstruction and cover were chosen, and weren't tested against others. For this record DFT relaxed all but the 64 held atoms of the slab's 162 (Si₁₁₂H₅₀), in a periodic cell of 14.91 by 14.91 Å at 90° (2.22 nm²) that is 27.5 Å high.", "dft": "Plane-wave PAW DFT in our DFT code, with a cutoff of 510 eV (around which the plane waves fade out), the single k-point (0.25, 0.25), Gaussian smearing of 0.02 eV and a dipole correction. Each gas is one molecule in a box, at the same cutoff. Structures were converged on r²SCAN+rVV10's own forces, to 0.03 eV/Å unless a doubt says otherwise, by our optimiser, in which a learned potential only chooses the next point. Each energy is then a single point with a search for lower electronic states, magnetic ones included. The values in HSE06-D3(BJ), rev-vdW-DF2, RPBE and ωB97M-V are such single points on r²SCAN+rVV10's structures, and not those methods' own minima or saddles. RPBE has no dispersion term, so can put a state that dispersion binds, as it does a large adsorbed molecule, far too high.", "search": "Paths were searched with the potential PET-MAD (PET-MAD-S 1.6, learned from r²SCAN without spin), with D3(BJ) added. From 1 choice of reacting atoms it relaxed 387 poses with the bonds half made, tried to climb from 12 of them to saddles, and drove the bonds from 40 other starts, and found 50 paths, repeats included. One of the lowest paths was then tried in DFT. Each saddle has a negative curvature in DFT, and was followed down on both sides. A lower path, or another reaction altogether, may exist.", "clusters": "A value “on a cluster” is the slab's in ωB97M-V, plus the named method's less ωB97M-V's on H12Si4, which is cut from each structure around the reacting atoms, with H on its 8 cut bonds. A gas is its own cluster. Those runs are our DFT code's, all-electron and scalar-relativistic, with the functionals in x2c-TZVPPall with added diffuse functions, and with no counterpoise correction. CCSD(T) is on restricted Hartree–Fock orbitals, with a frozen core and frozen natural orbitals, in x2c-TZVPPall, and MP2 adds the step to x2c-QZVPPall with diffuse functions, without extrapolating. Whatever the cluster leaves out, such as most of a molecule's binding by dispersion, stays the hybrid's. As a test of the cut, the change from r²SCAN+rVV10 to ωB97M-V in the barrier differs by 0.12 eV between cluster and slab, or 6% of that value.", "zero_point_terms": "They are harmonic, from the vibrations of 6 atoms at and around the reacting bonds, with all the others held. Each is for r²SCAN+rVV10's own states, and needn't suit a method whose value is between others.", "warnings": "The optimiser's points go through the program's interface for dynamics, which can warn of a trajectory's energy whenever the search jumps to an unrelated structure. A real change of electronic state at a given structure shows against its single point, and is then listed as a doubt."}, "known_errors": ["This sort of step missed our check against measurements. Against 6 measured barriers to the desorption of H₂ from Si, Ge and diamond, and of HCl and HBr from Ge, with zero-point terms added and the lowest of our mechanisms for each, r²SCAN+rVV10 was off by 0.33 eV on average (15% of their mean size), and too high in 4. On the same structures the error was 0.34 eV (15%) in HSE06-D3(BJ), 0.43 eV (19%) in rev-vdW-DF2, 0.49 eV (21%) in RPBE. Of 8 differences over 0.3 eV between those cases, r²SCAN+rVV10 had the right sign in 8, and was off by 0.63 eV (39%) on average. Most of the references rest on desorption peaks with an assumed prefactor, and are uncertain by about 15%. The largest misses, on diamond, are each for one mechanism. ", "In 94 random steps of this kind, a second search with two to four times the tries found a path more than 0.1 eV lower, or one with no barrier, in 6, where barriers averaged 1.0 eV. Six slower ones hadn't ended, and neither search can find a mechanism that wasn't among its routes.", "On our structures, mostly of non-metals, VASP's single points repeated 133 of r²SCAN+rVV10's barriers to 0.008 eV on average (1% of their mean size), and 159 reaction energies to 0.012 eV (1%). A finer k-mesh moved such values by under 0.01 eV on average (under 1%), and by 0.17 eV at most.", "Energies are electronic ones, extrapolated to no smearing, with no zero-point, thermal or entropy terms and no spin–orbit coupling. They hold for this slab and coverage, and the slab's size wasn't varied for this case."], "reacting_bonds": {"site_and_mechanism": "both atoms leave one Si atom", "bonds_to_form": ["H145–H161"], "bonds_to_break": ["Si11–H145", "Si11–H161"]}, "outcome": "Two saddles were found on the path.", "values": [{"quantity": "barrier", "definition": "The energy of saddle 2 less that of the surface before the step. It's the path's largest rise from a minimum to a later saddle. In rev-vdW-DF2 and RPBE, another of the path's saddles or minima gives a larger value, which is the one given.", "eV": {"r²SCAN+rVV10": 2.08, "CCSD(T) on a cluster": 2.17, "HSE06-D3(BJ)": 2.0, "rev-vdW-DF2": 1.84, "RPBE": 1.87, "ωB97M-V": 2.09}, "agreement": "The slab's 4 methods with dispersion span 0.25 eV, or 12% of r²SCAN+rVV10's value.", "zero_point_term_to_add_eV": {"r²SCAN+rVV10": -0.11}}, {"quantity": "reverse barrier"}, {"quantity": "reaction energy", "definition": "The energy of the products apart less that of the surface before the step. It's negative where the step releases energy. The surface after was relaxed from this path's end, and may not be in its lowest form.", "eV": {"r²SCAN+rVV10": 1.63, "CCSD(T) on a cluster": 1.81, "HSE06-D3(BJ)": 1.64, "rev-vdW-DF2": 1.41, "RPBE": 1.21, "ωB97M-V": 1.79}, "agreement": "The slab's 4 methods with dispersion agree on the sign, and span 0.38 eV, or 23% of r²SCAN+rVV10's value. RPBE, without dispersion, has the same sign as r²SCAN+rVV10.", "zero_point_term_to_add_eV": {"r²SCAN+rVV10": -0.19}}, {"quantity": "reaction energy before anything leaves", "definition": "The energy of the path's end less that of the surface before the step.", "eV": {"r²SCAN+rVV10": 1.59, "CCSD(T) on a cluster": 1.75, "HSE06-D3(BJ)": 1.58, "rev-vdW-DF2": 1.36, "RPBE": 1.23, "ωB97M-V": 1.73}, "agreement": "The slab's 4 methods with dispersion agree on the sign, and span 0.37 eV, or 23% of r²SCAN+rVV10's value. RPBE, without dispersion, has the same sign as r²SCAN+rVV10.", "zero_point_term_to_add_eV": {"r²SCAN+rVV10": -0.14}}, {"quantity": "desorption energy of what leaves", "definition": "The energy of the products apart less that of the path's end. It includes the surface's relaxation afterwards, and no barrier to it was searched for.", "eV": {"r²SCAN+rVV10": 0.04, "CCSD(T) on a cluster": 0.06, "HSE06-D3(BJ)": 0.07, "rev-vdW-DF2": 0.05, "RPBE": -0.02, "ωB97M-V": 0.06}, "agreement": "The slab's 4 methods with dispersion agree on the sign, and span 0.03 eV.", "zero_point_term_to_add_eV": {"r²SCAN+rVV10": -0.05}}], "states": {"about": "All of these are r²SCAN+rVV10's, unless a key names another method. An atom's number is its place in the cell, and a bonded neighbour is any atom within about 1.3 times the sum of the covalent radii, which at a saddle can be a mere contact. Energies count from the surface before the step, with any arriving gas far away. An imaginary wavenumber is from DFT's curvature along a direction that the optimiser's model gave, so its size is a lower limit. Stiff vibrations are the harmonic ones above 1300 cm⁻¹, of the atoms around the reacting bonds alone. Bader's charges are left out where their basins were doubtful, and on a slab with covalent bonds between like atoms, where their signs can mislead. Löwdin's are on another scale, and are too positive by the electrons that their orbitals miss, as their mean shows. A slab's gap and edges are those of the whole thin slab at its k-points, surface states and underside included, so they aren't the material's own. Those points omit Γ, so they can overstate even the slab's gap, and serve only to compare states. Where a molecule has no bound empty level, its LUMO is a state of its box. The dipole is the whole cell's, and is positive where its positive end is on top.", "in_order": [{"state": "the surface before the step", "is": "a minimum", "energy_eV": 0.0, "lengths_Å": {"H145–H161": 2.39, "Si11–H145": 1.49, "Si11–H161": 1.49}, "stiff_vibrations_per_cm": [2170, 2181, 2212], "bonded_neighbours_Å": {"Si11": "H161 1.49, H145 1.49, Si27 2.32, Si23 2.32", "H145": "Si11 1.49", "H161": "Si11 1.49"}, "loewdin_charges_e": {"Si11": 0.27, "H145": -0.07, "H161": -0.06, "mean of all atoms": 0.04}, "gap_eV": {"r²SCAN+rVV10": 1.74, "HSE06-D3(BJ)": 2.22}, "band_edges_from_the_vacuum_eV": {"r²SCAN+rVV10": {"highest_filled": -5.14, "lowest_empty": -3.4}, "HSE06-D3(BJ)": {"highest_filled": -5.4, "lowest_empty": -3.18}}, "dipole_e_Å": 0.26}, {"state": "the path's start", "is": "a minimum", "energy_eV": 0.0, "lengths_Å": {"H145–H161": 2.39, "Si11–H145": 1.49, "Si11–H161": 1.48}}, {"state": "saddle 1", "is": "a saddle", "energy_eV": 1.95, "lengths_Å": {"H145–H161": 1.08, "Si11–H145": 1.56, "Si11–H161": 1.63}, "angles_deg": {"Si11–H145–H161": 74, "Si11–H161–H145": 66}, "imaginary_wavenumber_per_cm": 812, "stiff_vibrations_per_cm": [1737, 1970, 2137], "bonded_neighbours_Å": {"Si11": "H145 1.56, H161 1.63, Si27 2.34, Si23 2.34", "H145": "Si11 1.56", "H161": "Si11 1.63"}, "loewdin_charges_e": {"Si11": 0.01, "H145": 0.07, "H161": 0.1, "mean of all atoms": 0.04}, "gap_eV": {"r²SCAN+rVV10": 1.74, "HSE06-D3(BJ)": 2.22}, "dipole_e_Å": 0.28}, {"state": "intermediate 1", "is": "a minimum", "energy_eV": 1.93, "lengths_Å": {"H145–H161": 0.88, "Si11–H145": 1.66, "Si11–H161": 1.73}}, {"state": "saddle 2", "is": "a saddle", "energy_eV": 2.08, "lengths_Å": {"H145–H161": 0.76, "Si11–H145": 2.28, "Si11–H161": 2.66}, "angles_deg": {"Si11–H145–H161": 112, "Si11–H161–H145": 53}, "imaginary_wavenumber_per_cm": 173, "stiff_vibrations_per_cm": [2165, 4121], "bonded_neighbours_Å": {"Si11": "Si23 2.34, Si27 2.34", "H145": "H161 0.76", "H161": "H145 0.76"}, "loewdin_charges_e": {"Si11": 0.09, "H145": 0.04, "H161": 0.07, "mean of all atoms": 0.04}, "gap_eV": {"r²SCAN+rVV10": 1.2, "HSE06-D3(BJ)": 1.68}, "dipole_e_Å": 0.31}, {"state": "the path's end", "is": "a minimum", "energy_eV": 1.59, "lengths_Å": {"H145–H161": 0.74, "Si11–H145": 3.47, "Si11–H161": 4.02}, "stiff_vibrations_per_cm": [1548, 4397], "bonded_neighbours_Å": {"Si11": "H162 1.71, Si23 2.36, Si27 2.36", "H145": "H161 0.74", "H161": "H145 0.74"}, "loewdin_charges_e": {"Si11": 0.02, "H145": 0.03, "H161": 0.04, "mean of all atoms": 0.04}, "gap_eV": {"r²SCAN+rVV10": 1.6, "HSE06-D3(BJ)": 2.12}, "dipole_e_Å": 0.21, "other_bonds_since_the_reactants": "Si11–H162 formed"}, {"state": "the surface after the step", "is": "a minimum", "stiff_vibrations_per_cm": [1545], "bonded_neighbours_Å": {"Si11": "H162 1.72, Si23 2.36, Si27 2.36"}, "loewdin_charges_e": {"Si11": 0.03, "mean of all atoms": 0.04}, "gap_eV": {"r²SCAN+rVV10": 1.6, "HSE06-D3(BJ)": 2.12}, "band_edges_from_the_vacuum_eV": {"r²SCAN+rVV10": {"highest_filled": -5.15, "lowest_empty": -3.55}, "HSE06-D3(BJ)": {"highest_filled": -5.41, "lowest_empty": -3.28}}, "dipole_e_Å": 0.2, "other_bonds_since_the_reactants": "Si11–H162 formed"}, {"state": "the leaving gas", "is": "a molecule of H₂", "lengths_Å": {"H145–H161": 0.74}, "stiff_vibrations_per_cm": [4429], "bonded_neighbours_Å": {"H145": "H161 0.74", "H161": "H145 0.74"}, "loewdin_charges_e": {"H145": 0.04, "H161": 0.04, "mean of all atoms": 0.04}, "homo_lumo_gap_eV": {"r²SCAN+rVV10": 10.91, "HSE06-D3(BJ)": 11.49}}]}, "structures": {"about": "Positions in Å of the reacting groups and the atoms that hold them, with the vacuum along +z. The slab is periodic in its plane, so two bonded atoms may be printed a cell apart. The minima and saddles are r²SCAN+rVV10's.", "the path's start": "Si11 7.29 7.46 15.31; Si23 7.50 5.59 13.95; Si27 7.50 9.33 13.95; H145 5.91 7.46 15.87; H161 8.23 7.46 16.46; H162 10.39 7.46 16.45", "saddle 1": "Si11 7.03 7.46 15.31; Si23 7.49 5.60 13.96; Si27 7.49 9.31 13.95; H145 8.19 7.46 16.36; H161 8.67 7.46 15.40; H162 10.53 7.46 16.53", "saddle 2": "Si11 6.64 7.45 15.20; Si23 7.53 5.67 13.97; Si27 7.53 9.24 13.97; H145 7.67 7.44 17.24; H161 8.42 7.44 17.18; H162 10.21 7.46 16.34", "the path's end": "Si11 7.58 7.45 15.50; Si23 7.55 5.66 13.97; Si27 7.55 9.25 13.97; H145 9.09 9.07 18.17; H161 9.80 9.16 18.39; H162 9.27 7.45 15.79"}, "run_times": ["relaxations with the learned potential PET-MAD and D3(BJ) (162 atoms): 29 s on 8 vCPUs (Intel Xeon).", "search for the step's paths with the learned potential PET-MAD and D3(BJ) (162 atoms): 5,692 s on 16 vCPUs (AMD EPYC).", "r²SCAN+rVV10 relaxation in our DFT code, with the learned potential PET-MAD choosing the steps, 2 runs (160 to 162 atoms): 48 to 58 s each on 16 vCPUs (AMD EPYC).", "r²SCAN+rVV10 single point in our DFT code, with a search for lower electronic states, 8 runs (160 to 162 atoms): 103 to 332 s each on 16 vCPUs (AMD EPYC, AMD EPYC 9755, Intel Xeon).", "r²SCAN+rVV10 search for saddles and their ends in our DFT code, with the learned potential PET-MAD choosing the steps (162 atoms): 2,045 s on 16 vCPUs (Intel Xeon).", "r²SCAN+rVV10 relaxation of a molecule in our DFT code, with the learned potential PET-MAD choosing the steps (2 atoms): 18 s on 8 vCPUs (AMD EPYC).", "r²SCAN+rVV10 single point of a molecule in our DFT code, with a search for lower electronic states (2 atoms): 19 s on 8 vCPUs (AMD EPYC).", "rev-vdW-DF2 single point of a molecule in our DFT code, with a search for lower electronic states (2 atoms): 14 s on 8 vCPUs (AMD EPYC).", "RPBE single point of a molecule in our DFT code, with a search for lower electronic states (2 atoms): 8 s on 8 vCPUs (Intel Xeon).", "HSE06-D3(BJ) single point of a molecule in our DFT code, with a search for lower electronic states (2 atoms): 17 s on 8 vCPUs (AMD EPYC 9755).", "ωB97M-V single point of a molecule in our DFT code, with a search for lower electronic states (2 atoms): 45 s on 8 vCPUs (Intel Xeon).", "rev-vdW-DF2 single point in our DFT code, with a search for lower electronic states (162 atoms): 79 s on 16 vCPUs (AMD EPYC).", "RPBE single point in our DFT code, with a search for lower electronic states (162 atoms): 48 s on 16 vCPUs (AMD EPYC).", "HSE06-D3(BJ) single point in our DFT code, with a search for lower electronic states (162 atoms): 20 s on one H200.", "ωB97M-V single point in our DFT code, with a search for lower electronic states (162 atoms): 66 s on one H200.", "rev-vdW-DF2 single points on 4 structures in our DFT code, with a search for lower electronic states (162 atoms): 335 s on 16 vCPUs (AMD EPYC).", "RPBE single points on 4 structures in our DFT code, with a search for lower electronic states (162 atoms): 617 s on 16 vCPUs (Intel Xeon).", "HSE06-D3(BJ) single points on 4 structures in our DFT code, with a search for lower electronic states (162 atoms): 99 s on one H100.", "ωB97M-V single points on 4 structures in our DFT code, with a search for lower electronic states (162 atoms): 317 s on one H100.", "r²SCAN+rVV10 force constants by finite differences in our DFT code, 5 runs (160 to 162 atoms): 511 to 1,198 s each on 16 vCPUs (Intel Xeon).", "r²SCAN+rVV10 force constants by finite differences in our DFT code (2 atoms): 33 s on 8 vCPUs (Intel Xeon).", "single points of a molecule or a capped cluster in HSE06-D3(BJ), ωB97M-V, r²SCAN+rVV10, in a triple-zeta basis, in our DFT code, 6 runs (2 to 16 atoms): 6 to 17 s each on 8 vCPUs (AMD EPYC).", "CCSD(T) of a molecule or a capped cluster in a triple-zeta basis, with MP2 in a quadruple-zeta one, in our DFT code, 6 runs (2 to 16 atoms): 6 to 141 s each on 8 vCPUs (AMD EPYC)."]}